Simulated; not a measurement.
{"formula": "AgCdInS3", "space_group": "Cm", "property": "second-order optical susceptibility", "method": {"name": "r²SCAN perturbation theory to third order, for the electrons at low frequency with the ions held, on the structure from r²SCAN+rVV10", "program": "The DFT code, with our own scripts for the figures over directions", "known_error": "The error of these figures isn't known, since our tests against measurement counted no such run."}, "notes": ["The response has local fields but no excitons, and keeps r²SCAN's own gap, which is about 0.6 eV on its k-mesh, though a mesh can miss the band edges.", "A direction in square brackets is a lattice vector's.", "The remaining notes are on the crystal's structure and ground state.", "r²SCAN+rVV10 puts Cu's and Ag's filled d levels too high, so such a compound's gap is typically 0.6 to 1.1 eV too narrow, and can close."], "caution": "Some of these results are doubtful; see the notes after them.", "structure": {"cell": {"a": 13.647, "b": 4.076, "c": 5.87, "beta": 115.59}, "sites": [["Ag", "2a", 0, 0, 0], ["Cd", "2a", 0.3358, 0, 0.3373], ["In", "2a", 0.6627, 0, 0.6511], ["S", "2a", 0.167, 0, 0.9073], ["S", "2a", 0.5004, 0, 0.2547], ["S", "2a", 0.829, 0, 0.5848]], "relaxed_in": "r²SCAN+rVV10", "starting_structure": "a calculated one, made by putting other elements into a structure from the Materials Project or the Crystallography Open Database and relaxing it with the learned potential PET-OMat"}, "values": {"powder_d_pm_per_V": null, "largest_d_with_pump_and_harmonic_polarised_alike_pm_per_V": null}, "ground_state": {"method": "r²SCAN+rVV10", "program": "dft", "energy_above_hull_meV_per_atom": 20, "magnetic_order": "none"}, "notes_on_the_results": {"notes": ["This run failed a check, so its figures are only in these notes, as calculated, and aren't given as values. In r²SCAN+rVV10 the least direct gap is only 0.58 eV, under our limit of 0.7 eV, below which a response of third order depends strongly on the gap, and may not be converged.", "d = χ⁽²⁾/2 in pm/V, with x along a, y along b and z normal to both: d₁₁ = +37.7, d₃₂ = −26.4, d₃₃ = −23.5, d₁₃ = −11.2, d₃₁ = −10.1, d₁₂ = +6.13, and symmetry gives the rest.", "Kurtz and Perry's root mean square over orientations, as for a powder, is 29.5 pm/V. With the pump and its harmonic polarised alike, d reaches 40.3 pm/V, along [2 0 −1].", "The electrons' refractive index at low frequency is 2.516 for light polarised at θ = 74° from z and φ = 0° from x; 2.531 at θ = 16° from z and φ = 180° from x; 2.538 along b (x lies along a, and z is normal to a and b). Miller's ratio, the powder's d over the cube of the mean susceptibility of 5.39, is 0.188 pm/V. The run bounds its own numerical error at 0.06 pm/V in an entry of d."]}, "run_times": {"this_property": ["r²SCAN DFPT Raman tensors and χ⁽²⁾ with their ground state (6 atoms, 144 k-points, 700-point k-mesh for the density and further k-points of its own for the field's response): 7.0 min on 16 vCPUs (AMD EPYC)."]}}